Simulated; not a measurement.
{"formula": "Nd2O2Te", "space_group": "I4/mmm", "property": "band gap", "method": {"name": "HSE06, without phonons or spin–orbit coupling, but for the values that name the coupling", "program": "our DFT code", "known_error": "In our tests on six semiconductors with 4f electrons in the core, HSE06's gap was narrower than the measured one, mostly an edge of absorption, by 0.35 eV on average and by up to 0.6."}, "notes": ["HSE06's band edges were sought on its k-mesh, at points where the ground state's bands lie at or near their edges, and where its own levels pointed to a narrower gap. So a place that symmetry doesn't fix is usually taken from those bands, and is only rough.", "Real 4f levels can lie within the gap, and absorb light below it.", "Coordinates of k are in the reciprocal axes of the conventional cell.", "The remaining notes are on the crystal's structure and ground state.", "Nd is calculated as trivalent, with its 4f electrons held in the core, so their moment and levels are left out. Its PAW file is pslibrary's, regenerated with an added f projector that was set by agreement with VASP.", "The ground state's values with spin–orbit coupling are our DFT code's without it, plus the changes that VASP finds in r²SCAN, since our DFT code can't add it with our PAW files that hold 4f electrons in the core."], "caution": "The crystal's structure or ground state is in some doubt; see the notes after the results.", "structure": {"cell": {"a": 4.061, "c": 12.943}, "sites": [["Nd", "4e", 0, 0, 0.34], ["O", "4d", 0, 0.5, 0.25], ["Te", "2a", 0, 0, 0]], "relaxed_in": "r²SCAN", "starting_structure": "a measured one from the Crystallography Open Database"}, "values": {"band_gap_eV": 2.26, "gap_type": "indirect", "valence_top_at": "near k = (0.37, 0, 0)", "conduction_bottom_at": "zone-boundary point k = (0.5, 0.5, 0)", "least_direct_gap_eV": 2.96, "least_direct_gap_at": "zone-boundary point k = (0, 0, 1)", "band_gap_with_spin_orbit_eV": 2.16, "least_direct_gap_with_spin_orbit_eV": 2.69}, "ground_state": {"method": "r²SCAN", "program": "our DFT code", "energy_above_hull_meV_per_atom": 0, "band_gap_eV": 1.97, "band_gap_with_spin_orbit_eV": 1.87, "magnetic_order_without_4f_moments": "none"}, "notes_on_the_results": {"notes": ["The gap with spin–orbit coupling is HSE06's, less the 0.10 eV that the coupling takes from the gap in VASP's r²SCAN on this structure. That is only an estimate, and may be too wide, since VASP's band edges weren't searched for. The least direct gap with it is estimated in the same way. The coupling can't be added in our DFT code, since our PAW files with 4f electrons in the core are only scalar-relativistic.", "The remaining notes are on the crystal's structure and ground state.", "The ground state's band edges weren't searched for again with spin–orbit coupling, so its gap with that may be too wide."]}, "run_times": {"this_property": ["Our DFT code, HSE06 single point with band energies (5 atoms, 147 k-points, bands at 6 k-points): 64 s on 16 vCPUs (AMD EPYC)."]}}